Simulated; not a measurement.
{"formula": "Tl3P11", "space_group": "Cm", "property": "spin–orbit splittings at the band edges", "method": {"name": "r²SCAN with spin–orbit coupling", "program": "dft", "known_error": "In our tests on 11 semiconductors with no atom heavier than tellurium, r²SCAN's split-off energies were typically 5% under the measured ones (in Carrier and Wei, arXiv:cond-mat/0403409), while its gaps are usually too narrow, and its spin splittings have had only one test against measurement (Sakano et al., arXiv:1205.3005)."}, "notes": ["The bands, and so the gap, were made self-consistent with spin–orbit coupling, with no atom moved.", "Coordinates of k are in the reciprocal axes of the conventional cell.", "The remaining notes are on the crystal's structure and ground state.", "Without spin–orbit coupling, a narrow gap in r²SCAN+rVV10 of a compound of Sb, Te, Hg or Tl can be too wide as well as too narrow.", "With spin–orbit coupling a gap in r²SCAN+rVV10 is usually too narrow, so it needn't be nearer the real one than the gap without."], "values": {"r²SCAN_gap_without_the_coupling_eV": 0.6, "r²SCAN_gap_with_the_coupling_eV": 0.49, "valence_top_at": "near k = (0.94, 0, −0.16)", "conduction_bottom_at": "near k = (0.85, 0, −0.41)", "valence_spin_splitting_meV": 16, "conduction_spin_splitting_meV": 94, "conduction_spin_splitting_coefficient_α_eV_Å": 0.71}, "structure": {"cell": {"a": 12.926, "b": 9.091, "c": 6.73, "beta": 121.95}, "sites": [["Tl", "2a", 0, 0, 0], ["Tl", "2a", 0.2547, 0, 0.0733], ["Tl", "2a", 0.5017, 0, 0.7073], ["P", "2a", 0.1398, 0, 0.5322], ["P", "2a", 0.4832, 0, 0.1142], ["P", "2a", 0.7857, 0, 0.044], ["P", "4b", 0.0422, 0.1957, 0.5462], ["P", "4b", 0.0825, 0.3021, 0.2854], ["P", "4b", 0.2749, 0.3751, 0.5228], ["P", "4b", 0.3402, 0.3176, 0.287]], "relaxed_in": "r²SCAN+rVV10", "starting_structure": "a calculated one from the Open Quantum Materials Database"}, "ground_state": {"method": "r²SCAN+rVV10", "program": "dft", "energy_above_hull_meV_per_atom": 81, "magnetic_order": "none"}, "notes_on_the_results": {"notes": ["Without the coupling, neither edge is a threefold level that lies clear of the other bands, so no split-off energy is given.", "Spins at the valence edge: the band's two branches lie 16 meV apart. The edge lies 0.193 Å⁻¹ from the zone-boundary point k = (1, 0, 0), where time reversal makes them meet, and 86 meV higher than the band there. That is more than the splitting, so the edge has been moved by something else, and no linear coefficient describes it. Close to that point the band's branches part by 2αk, with α of 0.14 eV Å roughly along [1 0 1], 0.05 along [0 1 0], and next to nothing at right angles to both, which doesn't count as the edge's.", "Spins at the conduction edge: the band's two branches lie 94 meV apart. The edge lies 0.092 Å⁻¹ from the zone-boundary point k = (1, 0, −0.5), where time reversal makes them meet, and 34 meV lower than the band there. Near that point they part by 2αk, with a linear coefficient α of 0.71 eV Å roughly along [0 0 1], 0.36 along [0 1 0], and next to nothing at right angles to both. The spins mix Rashba's pattern with Dresselhaus's. Their component along any one axis makes up at most 70% of their squared length, with each direction of k weighted by its splitting squared. Rashba's pattern makes up 36% of the spins' squared length, with the same weights."]}, "run_times": {"this_property": ["r²SCAN single point (14 atoms, 32 k-points): 18 s on 4 vCPUs (Intel Xeon).", "r²SCAN single point (14 atoms, 126 k-points): 11 s on 16 vCPUs (Intel Xeon).", "r²SCAN single point with band energies, 3 runs (14 atoms, 75 k-points): from 9 s (bands at 28 k-points) to 19 s (bands at 111 k-points) on 16 vCPUs (Intel Xeon), summing to 41 s.", "r²SCAN+SOC single point with band energies (14 atoms, 45 k-points, with a search for the band edges over many further k-points): 61 s on 16 vCPUs (Intel Xeon).", "Together these used 31 vCPU-minutes."]}}